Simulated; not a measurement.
{"formula": "BaCaMnS3", "space_group": "Pnma", "property": "magnetic ground state among collinear orders", "method": {"name": "r²SCAN", "program": "dft", "known_error": "On insulators without a U in our tests, it told rightly whether a magnet has a net moment or is an antiferromagnet in 124 of 135, missed measured ordered moments by 0.4 μB on average, and gave an order to 9 of 22 that really have none. Its competing phases and elements may have used any of our builds. Put on one zero, their energies agreed within 0.13 meV per atom in nine of ten, but about one magnetic run in fifty ended in another state."}, "notes": ["The moments are spins alone, and a site's is that within a sphere whose radius is about 0.4 of its atom's shortest bond.", "A label such as S2 counts that element's sites, in the structure's order."], "caution": "Some of these results are doubtful; see the notes after them.", "values": {"magnetic_order": "antiferromagnetic", "kind_of_order_is_decided_in_this_method": true, "net_moment_μB_per_formula_unit": 0.0, "site_moments_μB": {"Mn": [3.99, -3.99], "S2": [0.05, -0.05], "S3": [0.05, -0.05]}, "list_of_orders": [{"order": "the ground state's order (spins opposed in all of the Mn–Mn pairs at 4.06 Å, half at 5.58 Å and none at 5.74 Å)", "energy_meV_per_magnetic_atom": -71}, {"order": "spins opposed in all of the Mn–Mn pairs at 4.06 Å, half at 5.58 Å and half at 5.74 Å", "energy_meV_per_magnetic_atom": -70}, {"order": "spins opposed in all of the Mn–Mn pairs at 4.06 Å, half at 5.58 Å and all at 5.74 Å", "energy_meV_per_magnetic_atom": -69}, {"order": "spins opposed in none of the Mn–Mn pairs at 4.06 Å, all at 5.58 Å and all at 5.74 Å", "energy_meV_per_magnetic_atom": -15.0}, {"order": "parallel spins", "energy_meV_per_magnetic_atom": 0}]}, "structure": {"cell": {"a": 8.547, "b": 4.029, "c": 17.048}, "sites": [["Ba", "4c", 0.2361, 0.25, 0.0406], ["Ca", "4c", 0.0755, 0.25, 0.7782], ["Mn", "4c", 0.1291, 0.25, 0.3619], ["S", "4c", 0.0061, 0.25, 0.6052], ["S", "4c", 0.1852, 0.25, 0.227], ["S", "4c", 0.3835, 0.25, 0.4141]], "relaxed_in": "r²SCAN", "starting_structure": "a calculated one from the Open Quantum Materials Database"}, "ground_state": {"method": "r²SCAN", "program": "dft", "energy_above_hull_meV_per_atom": 69}, "notes_on_the_results": {"notes": ["By their coarse meshes of k-points, the list's energies can be several meV off.", "Spins are opposed in all of the Mn–Mn pairs at 4.03 Å and in half at 5.58 Å. The spins form (010) layers 2.0 Å apart, two up and two down.", "This is the lowest state found from ten collinear starts. The list's distances and energies, per Mn, are from rougher runs with fewer k-points, on the structure relaxed from parallel spins. With the two compared states relaxed and with the full k-points, this state lies 76 meV per Mn below parallel spins. The list leaves out further states, from −9.9 up.", "Without a U, the gap in r²SCAN of a compound with moments on an open d shell can be several times too narrow."]}}